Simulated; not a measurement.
{"formula": "SnGeTe2", "space_group": "Pnma", "property": "barrier to an ion's migration", "of": {"ion": "Sn", "charge": 2, "mechanism": "vacancy", "path": "the easiest"}, "method": {"name": "a search for hops in the learned potential PET-MAD, which gave no path to be calculated in r²SCAN+rVV10", "program": "UPET 0.3.1 and ASE 3.30", "known_error": "For doubly charged ions in crystals without moments we have compared only four barriers with measurements, which plain r²SCAN missed by 0.1 to 0.3 eV, three of them too low."}, "notes": ["Within one search, any second potential only recalculates the energies, with no atom moved, and its figures aren't given here.", "The values leave out spin–orbit coupling."], "caution": "The crystal's structure or ground state is in some doubt; see the notes after the results.", "structure": {"cell": {"a": 6.444, "b": 4.175, "c": 19.996}, "sites": [["Sn", "4c", 0.156, 0.25, 0.057], ["Ge", "4c", 0.3279, 0.25, 0.8365], ["Te", "4c", 0.1172, 0.25, 0.4266], ["Te", "4c", 0.3943, 0.25, 0.6592]], "relaxed_in": "r²SCAN+rVV10", "starting_structure": "a calculated one from the Alexandria database"}, "values": {"barrier_eV": null}, "ground_state": {"method": "r²SCAN+rVV10", "program": "dft", "energy_above_hull_meV_per_atom": 109, "magnetic_order": "none"}, "notes_on_the_results": {"notes": ["No barrier is given, since the perfect crystal is unstable in the learned potential PET-MAD: relaxed from small random shifts, its atoms end up to 1.2 Å from their sites, and its energy falls by 25 meV per atom, which is too far for the search to follow hops between those sites. That rests on structures that the potential relaxed and DFT didn't.", "The remaining notes are on the crystal's structure and ground state.", "Another structure of this formula, one from Alexandria in space group R-3m, lies 73 meV per atom below the crystal.", "In r²SCAN+rVV10, a gap as narrow as this crystal's is often half the real one, or less."]}, "run_times": {"this_property": ["The learned potential PET-MAD, relaxations and nudged elastic bands for a vacancy's hops, unfinished (63 atoms): 63 s on 16 vCPUs (AMD EPYC)."]}}